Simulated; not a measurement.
{"formula": "NaTiSn(PO4)3", "space_group": "R3c", "property": "Bader charges", "method": {"name": "r²SCAN, with Bader's analysis of the density", "program": "our DFT code", "known_error": "In our tests on over 100 crystals, our DFT code's and VASP's mean charges of an element differed by 0.01 e in the median, and by about 0.3 e at most, in perchlorates, where our DFT code's match a calculation with all the electrons."}, "notes": ["Sites are numbered by element in the order of the structure's list, and are given only where an element's atoms differ by 0.05 e or more.", "A Bader charge is not an oxidation state: in a salt it's usually smaller, and in an alloy it also counts how the atoms share the space.", "Our own script averages the atoms' charges, and gives any maximum of the density on a bond between two like atoms of a non-metal or metalloid to those atoms.", "The values leave out spin–orbit coupling.", "The remaining notes are on the crystal's structure and ground state.", "In a wide-gap oxide of Ti, V, Nb, Ta, Mo or W, the gap in r²SCAN is typically 0 to 15% below the measured edge of absorption, by our tests."], "structure": {"cell": {"a": 8.605, "c": 21.993}, "sites": [["Na", "6a", 0, 0, -0.0002], ["Ti", "6a", 0, 0, 0.1434], ["Sn", "6a", 0, 0, 0.3535], ["P", "18b", 0.0035, 0.2923, 0.2485], ["O", "18b", 0.0146, 0.1882, 0.9126], ["O", "18b", 0.0174, 0.1946, 0.1921], ["O", "18b", 0.1478, 0.4582, 0.9732], ["O", "18b", 0.1752, 0.4756, 0.2525]], "relaxed_in": "r²SCAN", "starting_structure": "a calculated one from the Materials Project"}, "values": {"mean_charges_e": {"Na": 0.91, "Ti": 2.48, "Sn": 2.8, "P": 3.92, "O": -1.5}, "charges_of_unlike_sites_e": {"O1": -1.52, "O2": -1.46, "O3": -1.52, "O4": -1.48}, "mean_basin_volumes_Å3": {"Na": 9.4, "Ti": 6.9, "Sn": 9.2, "P": 2.8, "O": 16.4}}, "ground_state": {"method": "r²SCAN", "program": "our DFT code", "energy_above_hull_meV_per_atom": 4, "magnetic_order": "none"}, "run_times": {"this_property": ["Our DFT code, r²SCAN single point with Bader charges (36 atoms, 108 k-points): 36 s on 16 vCPUs (Intel Xeon)."]}}